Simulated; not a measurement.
{"formula": "NiPt8Au2", "space_group": "C2/m", "property": "magnetic ground state among collinear orders", "method": {"name": "r²SCAN", "program": "dft", "known_error": "On metals of V to Ni other than oxides and halides in our tests, it told rightly whether a magnet has a net moment or is an antiferromagnet in 82 of 96, made strong magnets' net moments 14% too large on average, and gave moments to 13 of 22 that have no magnetic order. Its competing phases and elements may have used any of our builds. Put on one zero, their energies agreed within 0.13 meV per atom in nine of ten, but about one magnetic run in fifty ended in another state."}, "notes": ["The moments are spins alone, and a site's is that within a sphere whose radius is about 0.4 of its atom's shortest bond.", "A label such as Pt1 counts that element's sites, in the structure's order.", "The values with spin–orbit coupling rest on a further run, with no atom moved and the spins started along c. All the others leave it out.", "Moments that are too large can reverse the polarisation's sign, as they do in iron.", "In our tests r²SCAN made most magnetic metals' net moments too large, a few by over half. A weak moment can be several times too large, and even a large one may not be real."], "caution": "Some of these results are doubtful; see the notes after them.", "structure": {"cell": {"a": 14.354, "b": 3.905, "c": 6.262, "beta": 105.35}, "sites": [["Ni", "2a", 0, 0, 0], ["Pt", "4i", 0.0858, 0, 0.4332], ["Pt", "4i", 0.1787, 0, 0.9114], ["Pt", "4i", 0.3722, 0, 0.8334], ["Pt", "4i", 0.4543, 0, 0.2752], ["Au", "4i", 0.2743, 0, 0.3644]], "relaxed_in": "r²SCAN", "starting_structure": "a calculated one from the Alexandria database"}, "values": {"magnetic_order": "ferromagnetic", "kind_of_order_is_decided_in_this_method": true, "net_moment_μB_per_formula_unit": 2.46, "magnetisation_T": 0.17, "site_moments_μB": {"Ni": 1.24, "Pt1": 0.15, "Pt2": 0.12, "Pt3": 0.2, "Pt4": 0.18}, "spin_polarisation_at_fermi_level_percent": -9, "with_spin_orbit": {"sizes_of_spin_moments_μB": {"Ni": 1.18, "Pt": 0.14}, "net_spin_moment_μB_per_formula_unit": 2.22}, "without_it_on_the_same_k_points": {"sizes_of_spin_moments_μB": {"Ni": 1.24, "Pt": 0.17}, "net_spin_moment_μB_per_formula_unit": 2.56}, "list_of_orders": [{"order": "parallel spins", "energy_meV_per_magnetic_atom": 0}, {"order": "spins opposed in none of the Ni–Ni pairs at 3.90 Å, none at 6.26 Å and all at 7.44 Å", "energy_meV_per_magnetic_atom": 4.5}, {"order": "spins opposed in none of the Ni–Ni pairs at 3.90 Å, half at 6.26 Å and none at 7.44 Å", "energy_meV_per_magnetic_atom": 9.5}, {"order": "spins opposed in none of the Ni–Ni pairs at 3.90 Å, all at 6.26 Å and all at 7.44 Å", "energy_meV_per_magnetic_atom": 18.4}, {"order": "spins opposed in all of the Ni–Ni pairs at 3.90 Å, none at 6.26 Å and half at 7.44 Å", "energy_meV_per_magnetic_atom": 26}]}, "ground_state": {"method": "r²SCAN", "program": "dft", "energy_above_hull_meV_per_atom": 40}, "notes_on_the_results": {"notes": ["By their coarse meshes of k-points, the list's energies can be several meV off.", "The polarisation is averaged over about 0.1 eV, and is negative since it favours the minority spin.", "This is the lowest state found from eight collinear starts. The list's distances and energies, per Ni, are from rougher runs with fewer k-points, on the structure relaxed from parallel spins. With the full k-points, and relaxed only where that promised a gain, the best other state lies 5.2 meV per Ni higher. The list leaves out further states, from +22 up."]}}